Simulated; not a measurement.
{"formula": "LaMg5Rh6", "space_group": "Cmmm", "property": "Bader charges", "method": {"name": "r²SCAN, with Bader's analysis of the density", "program": "our DFT code", "known_error": "In our tests on over 100 crystals, our DFT code's and VASP's mean charges of an element differed by 0.01 e in the median, and by about 0.3 e at most, in perchlorates, where our DFT code's match a calculation with all the electrons."}, "notes": ["Sites are numbered by element in the order of the structure's list, and are given only where an element's atoms differ by 0.05 e or more.", "A Bader charge is not an oxidation state: in a salt it's usually smaller, and in an alloy it also counts how the atoms share the space.", "Our own script averages the atoms' charges, and gives any maximum of the density on a bond between two like atoms of a non-metal or metalloid to those atoms.", "Electrons between the atoms, as in an electride, count as an atom's unless the density has a maximum there."], "values": {"mean_charges_e": {"La": 1.1, "Mg": 1.58, "Rh": -1.5}, "charges_of_unlike_sites_e": {"Rh1": -1.44, "Rh2": -1.53}, "mean_basin_volumes_Å3": {"La": 18.0, "Mg": 5.4, "Rh": 24.4}}, "structure": {"cell": {"a": 4.473, "b": 13.408, "c": 6.387}, "sites": [["La", "2a", 0, 0, 0], ["Mg", "2d", 0, 0, 0.5], ["Mg", "4i", 0, 0.3257, 0], ["Mg", "4j", 0, 0.3328, 0.5], ["Rh", "4l", 0, 0.5, 0.2627], ["Rh", "8n", 0, 0.1696, 0.2578]], "relaxed_in": "r²SCAN", "starting_structure": "a calculated one from the Alexandria database"}, "ground_state": {"method": "r²SCAN", "program": "our DFT code", "energy_above_hull_meV_per_atom": 21, "magnetic_order": "none"}, "run_times": {"this_property": ["Our DFT code, r²SCAN single point with Bader charges (12 atoms, 480 k-points): 15 s on 16 vCPUs (AMD EPYC)."]}}